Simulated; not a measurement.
{"formula": "FePd5Au4", "space_group": "P4/mmm", "property": "electric field gradients and quadrupole couplings", "method": {"name": "r²SCAN", "program": "our DFT code", "known_error": "These runs use our DFT code's usual PAW data, as the ground state did."}, "notes": ["The gradients are for atoms at rest. Vzz is the tensor's principal value of largest size. A coupling is the size of eQVzz/h, for the isotope's tabulated quadrupole moment Q (Stone, IAEA, INDC(NDS)-0833, 2021). A site's number counts its element's sites in the structure's order.", "Spin–orbit coupling is left out, which can move the gradients at and beside Au. In our tests it moved some heavy elements' by next to nothing, and Bi's in Bi₂Se₃ by over half.", "The gradients are those of the magnetic state, whose order, uneven filling of the orbitals or slight distortion can give a site a gradient or an asymmetry that the structure's symmetry forbids. Where it makes a site's atoms differ, the largest is given. An NQR line leaves out the hyperfine field of that order, which would split it.", "The remaining notes are on the crystal's structure and ground state.", "r²SCAN puts the magnetic metals Cr, Fe and Co too low in energy beside many of their compounds, so one that has been made can seem unstable, most of all where that element is among its competing phases.", "r²SCAN can give a metal moments that are too large, or that the real one lacks, and can choose the wrong order."], "caution": "Some of these results are doubtful; see the notes after them.", "structure": {"cell": {"a": 2.879, "c": 18.994}, "sites": [["Fe", "1a", 0, 0, 0], ["Pd", "1d", 0.5, 0.5, 0.5], ["Pd", "2h", 0.5, 0.5, 0.0846], ["Pd", "2h", 0.5, 0.5, 0.2938], ["Au", "2g", 0, 0, 0.1912], ["Au", "2g", 0, 0, 0.397]], "relaxed_in": "r²SCAN", "starting_structure": "a calculated one from the Alexandria database"}, "values": {"sites": {"Fe": {"Vzz_1e21_V_per_m2": 0.54, "asymmetry": 0.0}, "Pd1": {"Vzz_1e21_V_per_m2": -1.72, "asymmetry": 0.0, "isotope": "105Pd", "quadrupole_coupling_size_MHz": 27.4, "highest_NQR_line_MHz": 8.22}, "Pd2": {"Vzz_1e21_V_per_m2": null}, "Pd3": {"Vzz_1e21_V_per_m2": -1.15, "asymmetry": 0.0, "isotope": "105Pd", "quadrupole_coupling_size_MHz": 18.3, "highest_NQR_line_MHz": 5.49}, "Au1": {"Vzz_1e21_V_per_m2": 1.35, "asymmetry": 0.0, "Vzz_axis": "along c", "isotope": "197Au", "quadrupole_coupling_size_MHz": 17.8, "highest_NQR_line_MHz": 8.92}, "Au2": {"Vzz_1e21_V_per_m2": -1.36, "asymmetry": 0.0, "Vzz_axis": "along c", "isotope": "197Au", "quadrupole_coupling_size_MHz": 17.9, "highest_NQR_line_MHz": 8.97}}}, "ground_state": {"method": "r²SCAN", "program": "our DFT code", "energy_above_hull_meV_per_atom": 11, "magnetic_order": "antiferromagnetic", "kind_of_order_is_decided_in_this_method": false}, "notes_on_the_results": {"notes": ["In 10²¹ V/m², Vzz comes out as +0.04 (asymmetry 0.00) at Pd2. That isn't given as a value, since it changes much with the k-points.", "At Au2, a coarser mesh of k-points changes the gradient by 7%.", "By Löwdin's projections in our DFT code, Au1's d orbitals hold 9.74 electrons, and dxy + dx²−y² − (dxz + dyz)/2 − dz² is 0.00, with z along the axis of Vzz; Au2's d orbitals hold 9.73 electrons, and dxy + dx²−y² − (dxz + dyz)/2 − dz² is −0.01, with z along the axis of Vzz. These counts move charge from anions to cations, so they compare only between sites with like neighbours, and to about 0.03 electron. A positive imbalance makes Vzz more positive, but uneven p orbitals, which aren't counted, often outweigh it.", "The gradient at Pd1 and Pd3 is what is left of large parts that cancel. In our repeats of gradients over 0.3 × 10²¹ V/m² that passed our other checks, our DFT code's and VASP's sizes differed by over a quarter at 3 of 36 sites of Pd.", "The gradient at Au1 and Au2 is less sure than the known error says. Those of linear gold(I) were 11 to 38% too small, and those of square-planar gold(III) up to 1.9 mm/s off, most of all where the measured one is near zero.", "At Fe, Pd1 and Pd3, a coarser mesh of k-points may change the gradient by up to a quarter, or by 0.04 × 10²¹ V/m² where it is small.", "The remaining notes are on the crystal's structure and ground state.", "The magnetic order is undecided, since the lowest states are too close to rank with confidence."]}, "run_times": {"this_property": ["Our DFT code, r²SCAN single point with electric field gradients (20 atoms, 648 k-points, spin-polarised): 2.1 min on 16 vCPUs (Intel Xeon).", "Our DFT code, r²SCAN single point with electric field gradients on a coarser k-mesh as a check (20 atoms, 288 k-points, spin-polarised): 1.7 min on 16 vCPUs (Intel Xeon).", "Our DFT code, r²SCAN single point (20 atoms, 288 k-points, spin-polarised): 65 s on 16 vCPUs (AMD EPYC).", "Together these used 78 vCPU-minutes."]}}